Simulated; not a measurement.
{"formula": "Sr3Nb2O8", "space_group": "R-3m", "property": "surface energy and band edges", "of": {"face": "(0 1 -1 2)", "termination": "Sr (out of SrO), with O at 0.63 Å, O (out of SrO) at 1.09 Å and Nb at 1.92 Å beneath it as cut"}, "method": {"name": "r²SCAN on a slab", "program": "dft"}, "notes": ["The cut isn't flat, but goes round some atoms.", "The slab is bare and stoichiometric. A learned potential (PET-OMat) chose its cut and starting positions, from which r²SCAN relaxed it, with its middle held.", "The remaining notes are on the crystal's structure and ground state.", "In a wide-gap oxide of Ti, V, Nb, Ta, Mo or W, the gap in r²SCAN is typically 0 to 15% below the measured edge of absorption, by our tests."], "caution": "Some of these results are doubtful; see the notes after them.", "structure": {"cell": {"a": 5.927, "c": 20.098}, "sites": [["Sr", "3a", 0, 0, 0], ["Sr", "6c", 0, 0, 0.1945], ["Nb", "6c", 0, 0, 0.404], ["O", "6c", 0, 0, 0.3131], ["O", "18h", 0.1629, 0.8371, 0.1008]], "relaxed_in": "r²SCAN", "starting_structure": "a calculated one from the Alexandria database", "slab": {"atoms": 65, "thickness_A": 22.9, "surface_cell": {"a": 5.93, "b": 7.52, "gamma": 90.0}}}, "values": {"surface_energy_J_per_m2": null, "ionisation_energy_eV": null, "electron_affinity_eV": null}, "ground_state": {"method": "r²SCAN", "program": "dft", "energy_above_hull_meV_per_atom": 62, "magnetic_order": "none"}, "notes_on_the_results": {"notes": ["More than 3.5 Å below the face, neighbouring atoms move 0.8 Å against each other as the slab relaxes, so it may no longer be a piece of this crystal. So its figures are unreliable, and none is given as a value.", "The cut breaks 31.4 Sr–O (2.52 to 3.06 Å) bonds per nm², besides 4.5 Sr–O (3.45 Å) contacts, for the two new faces together."], "on_the_method": {"known_error": "None applies, since it gives no value."}}, "run_times": {"this_property": ["The learned potential PET-OMat, first guess at the structure, which DFT may not use (13 atoms): 10 s on 4 vCPUs (AMD EPYC).", "The learned potential PET-OMat, screening and relaxations of candidate slabs, 4 runs (at most 128 atoms): from 4.2 min (1 face) to 11 min (14 faces) on 16 vCPUs (AMD EPYC), summing to 26 min.", "r²SCAN relaxation in a fixed cell (52 atoms, 9 k-points, cell with vacuum, 7 steps): 53 s on 16 vCPUs (Intel Xeon).", "r²SCAN single point, 2 runs: 5 s (13 atoms, 64 k-points) and 64 s (52 atoms, 8 k-points, cell with vacuum) on 4 vCPUs.", "r²SCAN relaxation in a fixed cell, 7 runs (9 k-points, cell with vacuum): from 10 s (26 atoms, 6 steps) to 52 s (78 atoms, 8 steps) on 16 vCPUs (AMD EPYC), summing to 3.3 min.", "r²SCAN single point, 6 runs (cell with vacuum): from 15 s (52 atoms, 9 k-points) to 39 s (78 atoms, 8 k-points) on 16 vCPUs (AMD EPYC), summing to 2.4 min.", "r²SCAN single point, 6 runs: from 10 s (13 atoms, 4×4×4 k-mesh) to 34 s (39 atoms, 6 k-points, cell with vacuum) on 4 vCPUs (AMD EPYC), summing to 2.1 min.", "r²SCAN single point with band energies, 4 runs (cell with vacuum): from 18 s (39 atoms, 16 k-points, bands at 12 k-points) to 66 s (78 atoms, 8 k-points, bands at 18 k-points) on 16 vCPUs (AMD EPYC), summing to 3.5 min.", "r²SCAN single point with band energies, 2 runs (13 atoms, bands at 1 k-point): 7 s (25 k-points) and 8 s (36 k-points) on 4 vCPUs (AMD EPYC).", "HSE06 single point with band energies (13 atoms, 25 k-points, bands at 2 k-points): 11 s on 16 vCPUs (AMD EPYC).", "HSE06 single point, 3 runs (cell with vacuum): from 21 s (26 atoms, 9 k-points) to 1.9 min (52 atoms, 9 k-points) on 16 vCPUs (AMD EPYC), summing to 2.9 min.", "Together these used 11 vCPU-hours.", "These runs were for 4 cuts of its faces together."]}}